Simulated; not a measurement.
{"formula": "CaCd3O4", "space_group": "Cmmm", "property": "effective masses", "method": {"name": "r²SCAN without spin–orbit coupling or phonons, as the bare bands' conductivity masses, averaged over each edge's carriers at 300 K", "program": "The DFT code and BoltzTraP2 26.3.1"}, "notes": ["A carrier's mass is the harmonic mean over directions.", "The distance to the next band is the least at one k-point, among the states within 0.1 eV of the edge.", "The remaining notes are on the crystal's structure and ground state.", "The gap of an oxide of Zn, Cd, In or tetravalent Sn in r²SCAN is often half the real one."], "caution": "Some of these results are doubtful; see the notes after them.", "values": {"electron_mass_mₑ": 0.21, "electron_density_of_states_mass_mₑ": 0.2, "effective_density_of_conduction_states_at_300_K_per_cm3": 2.3e+18, "conduction_bottom_at": "Γ", "distance_to_the_next_conduction_band_eV": 4.47, "hole_mass_mₑ": 0.91, "hole_masses_by_direction_mₑ": {"along b": 0.49, "along c": 1.6, "along a": 1.6}, "hole_density_of_states_mass_mₑ": 2.8, "effective_density_of_valence_states_at_300_K_per_cm3": 1.2e+20, "valence_top_at": "Γ", "distance_to_the_next_valence_band_eV": 0.05}, "structure": {"cell": {"a": 6.651, "b": 9.436, "c": 3.358}, "sites": [["Ca", "2a", 0, 0, 0], ["Cd", "2b", 0.5, 0, 0], ["Cd", "4f", 0.25, 0.25, 0.5], ["O", "4h", 0.2487, 0, 0.5], ["O", "4i", 0, 0.2508, 0]], "relaxed_in": "r²SCAN", "starting_structure": "a calculated one from the Materials Project"}, "ground_state": {"method": "r²SCAN", "program": "dft", "energy_above_hull_meV_per_atom": 3, "magnetic_order": "none"}, "notes_on_the_results": {"notes": ["The gap of these bands, 0.79 eV, is well under HSE06's with spin–orbit coupling, 1.59, so a light band's mass is probably too light."], "on_the_method": {"known_error": "These bands' gap is far from HSE06's, which our tests don't cover, and a light band's mass can then be off by a factor of two or more."}}, "run_times": {"this_property": ["r²SCAN single point with band energies (8 atoms, 224 k-points, bands at 100 k-points): 22 s on 4 vCPUs (Intel Xeon).", "r²SCAN single point with band energies, 4 runs (8 atoms, 224 k-points): from 5 s (bands at 249 k-points) to 7 s (bands at 320 k-points) on 16 vCPUs (AMD EPYC), summing to 24 s.", "BoltzTraP2, band interpolation and Boltzmann transport (8 atoms, 3 bands, 600 irreducible k-points): 10 s on 4 vCPUs (AMD EPYC).", "Together these used 8.5 vCPU-minutes."]}}